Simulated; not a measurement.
{"formula": "Th2Se3", "space_group": "Pnma", "property": "Bader charges", "method": {"name": "r²SCAN+rVV10, with Bader's analysis of the density", "program": "our DFT code", "known_error": "In our tests on over 100 crystals, our DFT code's and VASP's mean charges of an element differed by 0.01 e in the median, and by about 0.3 e at most, in perchlorates, where our DFT code's match a calculation with all the electrons."}, "notes": ["Sites are numbered by element in the order of the structure's list, and are given only where an element's atoms differ by 0.05 e or more.", "A Bader charge is not an oxidation state: in a salt it's usually smaller, and in an alloy it also counts how the atoms share the space.", "Our own script averages the atoms' charges, and gives any maximum of the density on a bond between two like atoms of a non-metal or metalloid to those atoms.", "Electrons between the atoms, as in an electride, count as an atom's unless the density has a maximum there.", "The values leave out spin–orbit coupling."], "caution": "The crystal's structure or ground state is in some doubt; see the notes after the results.", "values": {"mean_charges_e": {"Th": 1.89, "Se": -1.26}, "charges_of_unlike_sites_e": {"Th1": 1.81, "Th2": 1.96, "Se1": -1.28, "Se2": -1.22, "Se3": -1.27}, "mean_basin_volumes_Å3": {"Th": 23.4, "Se": 28.0}}, "structure": {"cell": {"a": 11.304, "b": 4.039, "c": 11.448}, "sites": [["Th", "4c", 0.023, 0.25, 0.1843], ["Th", "4c", 0.1979, 0.25, 0.5157], ["Se", "4c", 0.1225, 0.25, 0.9442], ["Se", "4c", 0.2835, 0.25, 0.205], ["Se", "4c", 0.4466, 0.25, 0.8779]], "relaxed_in": "r²SCAN+rVV10", "starting_structure": "a calculated one from the Materials Project"}, "ground_state": {"method": "r²SCAN+rVV10", "program": "our DFT code", "energy_above_hull_meV_per_atom": 0, "magnetic_order": "ferromagnetic", "kind_of_order_is_decided_in_this_method": false}, "notes_on_the_results": {"notes": ["The remaining notes are on the crystal's structure and ground state.", "The magnetic order is undecided, since a rougher run with opposed spins, which are slight within the atomic spheres, ended near or below parallel spins and wasn't followed up. DFT often gives a metal weak moments that the real one lacks, so this one's may not be real."]}, "run_times": {"this_property": ["Our DFT code, r²SCAN+rVV10 single point with Bader charges (20 atoms, 162 k-points, spin-polarised): 1.9 min on 16 vCPUs (AMD EPYC)."]}}